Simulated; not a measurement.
{"material": "amorphous Hf₅₄Mg₃₁Al₁₅ oxynitride with 35% N", "family": "amorphous high-κ oxides", "design": {"base": "Hf", "second": "Al", "second_percent": 15, "third": "Mg", "third_percent": 31, "fourth": null, "fourth_percent": 0, "nitrogen": 35}, "nominal_atomic_percent": {"Al": 6.32, "Hf": 22.74, "Mg": 13.06, "N": 20.26, "O": 37.63}, "method": "One cell of this glass, which learned potentials quenched from the melt and DFT then relaxed. One cell's values scatter about the glass's. Springs kept the hot anions from pairing. So fast a quench leaves more disorder than a real glass has, and the composition may really crystallise or unmix. VASP then calculated the cells in r²SCAN+rVV10 at one k-point, without spin. A cell counts as relaxed if no force is over 0.15 eV/Å. A learned potential proposes how the ions follow a strain or a field, and directions in which it slides are pinned. That can leave one cell's modulus a fifth too high. The moduli are Voigt's averages, an upper bound. Neighbours are counted within 1.32 times the cation's usual distance to its three nearest anions, and their means are over the cations. The mean bond length averages each kind of bond's median. The formation energy is from the elements' crystals and molecules, whose runs had their own cutoff and k-meshes, with no correction. The electrons' responses are plain r²SCAN's. The spectrum is of independent electrons on a finer mesh, with the empty bands raised by HSE06's shift. Tauc's line is fitted where α is 30,000 to 200,000 per cm, and no gap is given where it ends well below the cells' lowest transitions. The index is at 633 nm, from ε∞ in a finite field, with that spectrum's dispersion.", "check_against_measurements": {"summary": "Against measurements on dense films and bulk glasses of oxides and oxynitrides, this method's mean error, and its root-mean-square error in a change, were: density 1% low and 5% (45 cases); Young's modulus 18% low and 21% (29 cases); index 1% high and 3% (34 cases); dielectric constant κ 3% low and 37% (76 cases); Tauc gap 13% low and 23% (31 cases, and 1 with no value). Over amorphous materials of all sorts, they were 1% high and 2% for 50 bond lengths, and 1% high and 13% for 53 coordination numbers. No formation energy or thermal conductivity was compared.", "properties": {"density": {"bar": "met", "least_change_taken_as_resolved": "12%"}, "Young's modulus": {"bar": "missed, with an error in a change of 21% (23% among films), against a bar of 11% and 64% for predicting no change", "least_change_taken_as_resolved": "26%"}, "refractive index": {"bar": "missed, with an error in a change of 4.1% among films, against a bar of 3.5% and 19% for predicting no change", "least_change_taken_as_resolved": "7%"}, "dielectric constant κ": {"bar": "missed, with an error in a change of 37% (45% among films), against a bar of 15% and 90% for predicting no change", "least_change_taken_as_resolved": "57%"}, "Tauc gap": {"bar": "missed, with an error in a change of 23%, against a bar of 9% and 39% for predicting no change", "least_change_taken_as_resolved": "26%"}, "mean bond length": {"bar": "missed, with an error in a change of 2.7% among films, against a bar of 2% and 22% for predicting no change", "least_change_taken_as_resolved": "4%"}, "mean coordination number": {"bar": "missed, with an error in a change of 13% (15% among films), against a bar of 10% and 69% for predicting no change", "least_change_taken_as_resolved": "17%"}}}, "atoms_in_the_cell": {"Al": 6, "Hf": 23, "Mg": 13, "N": 20, "O": 38}, "density_g_per_cm3": 7.401, "youngs_modulus_gpa": 159.42, "mean_coordination": 5.238, "mean_bond_length_angstrom": 2.08, "formation_energy_ev_per_atom": -2.718, "static_dielectric_constant": 18.052, "refractive_index": 2.179, "tauc_gap_ev": 3.539, "bulk_modulus_gpa": 126.348, "shear_modulus_gpa": 61.805, "electronic_dielectric_constant": 4.526, "hse06_gap_between_levels_at_gamma_ev": 3.952, "failures": [], "structure_from_the_learned_potential": {"cubic_cell_side_angstrom": 10.705, "positions_angstrom": {"Al": [[2.82, 7.244, 1.53], [1.161, 1.572, 6.622], [5.427, 0.751, 9.304], [4.163, 3.5, 0.391], [2.403, 10.536, 8.375], [10.028, 1.299, 2.125]], "Hf": [[9.772, 2.636, 4.554], [9.799, 3.563, 8.061], [0.346, 8.198, 3.523], [4.624, 1.802, 2.89], [7.285, 6.987, 7.49], [3.75, 5.274, 3.149], [8.022, 9.197, 9.509], [4.486, 1.838, 6.074], [9.62, 9.829, 6.791], [8.934, 7.178, 1.407], [1.258, 5.216, 6.21], [2.504, 0.325, 1.088], [6.807, 0.32, 4.563], [4.301, 9.106, 3.91], [3.69, 6.027, 9.282], [4.76, 8.972, 7.135], [10.038, 6.732, 9.079], [5.878, 3.597, 8.52], [6.522, 7.18, 4.093], [7.753, 10.127, 1.897], [6.847, 4.236, 2.758], [4.575, 5.566, 6.28], [7.907, 4.871, 10.534]], "Mg": [[10.697, 9.593, 0.917], [7.848, 1.817, 10.7], [7.185, 3.707, 5.666], [1.178, 5.043, 0.097], [1.953, 0.41, 3.982], [2.153, 8.391, 9.786], [7.868, 1.344, 7.514], [0.422, 4.74, 2.752], [10.562, 0.761, 9.566], [2.428, 3.078, 8.477], [1.587, 8.435, 6.066], [5.629, 7.375, 0.975], [9.47, 5.817, 4.873]], "N": [[9.815, 5.465, 0.174], [8.933, 2.668, 6.45], [5.963, 2.275, 4.697], [4.846, 3.798, 2.134], [7.955, 3.317, 9.144], [4.298, 3.661, 7.227], [4.943, 10.438, 5.651], [5.058, 7.635, 5.543], [10.218, 5.455, 7.449], [3.772, 7.484, 10.655], [9.152, 8.192, 7.807], [2.14, 5.514, 1.915], [6.535, 9.203, 3.531], [7.787, 6.633, 9.435], [4.315, 7.26, 2.749], [7.184, 6.127, 2.01], [9.416, 8.91, 2.469], [9.268, 0.5, 0.68], [1.582, 10.313, 10.057], [3.788, 10.563, 2.535]], "O": [[6.584, 8.918, 8.03], [4.992, 2.314, 10.0], [10.589, 9.257, 5.197], [8.827, 1.01, 3.506], [5.335, 4.844, 10.077], [2.65, 8.892, 7.616], [0.628, 0.117, 7.509], [10.066, 6.431, 2.991], [2.291, 9.15, 4.406], [7.954, 6.919, 5.441], [1.139, 3.296, 6.957], [10.464, 2.918, 2.526], [3.268, 1.871, 4.455], [5.691, 5.209, 4.411], [4.199, 10.347, 8.846], [1.376, 6.636, 9.561], [0.178, 4.366, 4.68], [7.251, 8.572, 0.694], [6.614, 5.001, 7.039], [5.982, 1.566, 7.773], [6.781, 0.162, 10.209], [3.022, 5.068, 4.979], [0.595, 1.351, 5.021], [3.173, 2.138, 1.148], [5.096, 6.819, 8.002], [8.311, 4.194, 4.168], [2.761, 1.327, 7.416], [1.484, 8.409, 1.729], [0.425, 2.603, 9.266], [0.885, 0.368, 2.257], [6.409, 0.935, 2.411], [2.778, 5.976, 7.374], [7.632, 3.349, 1.206], [7.972, 10.649, 6.098], [8.937, 0.125, 8.595], [2.845, 4.23, 10.025], [0.753, 6.891, 5.18], [9.746, 8.347, 10.463]]}}, "structure_relaxed_by_dft": {"cubic_cell_side_angstrom": 10.708, "positions_angstrom": {"Al": [[2.83, 7.248, 1.526], [1.153, 1.57, 6.635], [5.424, 0.759, 9.291], [4.168, 3.496, 0.381], [2.394, 10.538, 8.377], [10.038, 1.298, 2.11]], "Hf": [[9.776, 2.619, 4.539], [9.806, 3.563, 8.062], [0.348, 8.184, 3.529], [4.619, 1.818, 2.909], [7.285, 6.998, 7.492], [3.756, 5.274, 3.143], [8.029, 9.212, 9.514], [4.46, 1.851, 6.088], [9.622, 9.848, 6.787], [8.936, 7.189, 1.393], [1.273, 5.199, 6.2], [2.524, 0.311, 1.1], [6.764, 0.301, 4.594], [4.272, 9.068, 3.914], [3.673, 6.029, 9.273], [4.755, 8.968, 7.168], [10.059, 6.735, 9.075], [5.872, 3.597, 8.511], [6.54, 7.189, 4.087], [7.774, 10.152, 1.924], [6.844, 4.24, 2.762], [4.574, 5.584, 6.27], [7.902, 4.871, 10.536]], "Mg": [[0.009, 9.598, 0.92], [7.85, 1.819, 10.698], [7.201, 3.706, 5.664], [1.181, 5.041, 0.106], [1.949, 0.402, 3.991], [2.169, 8.395, 9.786], [7.868, 1.346, 7.527], [0.42, 4.74, 2.754], [10.572, 0.756, 9.578], [2.44, 3.077, 8.479], [1.561, 8.407, 6.091], [5.638, 7.401, 0.977], [9.493, 5.813, 4.881]], "N": [[9.829, 5.454, 0.146], [8.939, 2.668, 6.443], [5.951, 2.293, 4.713], [4.846, 3.808, 2.118], [7.956, 3.311, 9.148], [4.261, 3.687, 7.25], [4.943, 10.444, 5.665], [5.085, 7.639, 5.547], [10.217, 5.455, 7.442], [3.787, 7.484, 10.652], [9.154, 8.203, 7.798], [2.141, 5.527, 1.919], [6.543, 9.204, 3.536], [7.789, 6.647, 9.438], [4.33, 7.265, 2.742], [7.168, 6.135, 1.996], [9.43, 8.905, 2.472], [9.273, 0.491, 0.67], [1.593, 10.317, 10.069], [3.793, 10.577, 2.585]], "O": [[6.575, 8.923, 8.054], [4.98, 2.31, 9.994], [10.586, 9.245, 5.199], [8.84, 1.003, 3.487], [5.329, 4.832, 10.069], [2.643, 8.889, 7.628], [0.639, 0.104, 7.521], [10.057, 6.426, 2.976], [2.29, 9.128, 4.428], [7.957, 6.894, 5.442], [1.139, 3.295, 6.961], [10.461, 2.921, 2.51], [3.248, 1.877, 4.468], [5.676, 5.218, 4.4], [4.197, 10.359, 8.831], [1.395, 6.632, 9.56], [0.188, 4.345, 4.672], [7.278, 8.595, 0.706], [6.602, 4.994, 7.041], [5.97, 1.589, 7.763], [6.79, 0.175, 10.176], [3.021, 5.085, 4.971], [0.588, 1.341, 5.035], [3.188, 2.129, 1.159], [5.089, 6.826, 7.998], [8.318, 4.193, 4.164], [2.758, 1.322, 7.414], [1.504, 8.424, 1.738], [0.436, 2.591, 9.258], [0.894, 0.377, 2.25], [6.403, 0.936, 2.439], [2.768, 6.016, 7.35], [7.619, 3.345, 1.207], [7.963, 10.663, 6.102], [8.954, 0.13, 8.595], [2.842, 4.229, 10.032], [0.726, 6.869, 5.186], [9.763, 8.355, 10.454]]}}, "run_times": ["melt and quench on the learned potential PET-MAD-S 1.6 (with VASP's single points, to correct its pressure), 6 runs (97 to 102 atoms): 7,623 to 10,563 s each on 4 vCPUs (AMD EPYC).", "r²SCAN+rVV10 relaxation in VASP, 6 runs (97 to 102 atoms): 304 to 1,082 s each on 16 vCPUs (AMD EPYC, Intel Xeon).", "r²SCAN response to a field in VASP, 4 runs (97 to 102 atoms): 780 to 1,699 s each on 16 vCPUs (AMD EPYC, Intel Xeon).", "r²SCAN+rVV10 force constants in VASP, 4 runs (97 to 102 atoms): 449 to 2,287 s each on 16 vCPUs (AMD EPYC, Intel Xeon).", "r²SCAN+rVV10 elastic constants in VASP, 6 runs (97 to 102 atoms): 801 to 1,106 s each on 16 vCPUs (AMD EPYC, Intel Xeon).", "HSE06 levels in VASP, 4 runs (97 to 102 atoms): 167 to 271 s each on 16 vCPUs (AMD EPYC, Intel Xeon).", "r²SCAN optical spectrum in VASP, 4 runs (97 to 102 atoms): 353 to 577 s each on 16 vCPUs (AMD EPYC, Intel Xeon)."]}